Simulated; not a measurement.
{"reaction": "InCl2(NEtMe) → InHCl2 + MeN=CHMe", "what": "β-Hydride elimination from NEtMe in dichloro(ethylmethylamido)indium, in the gas", "ligands": {"NEtMe": "ethylmethylamido"}, "about": "Each species is calculated as one uncharged molecule in vacuum, in its lowest form found, whatever its form in a real solid, liquid or vapour. Molecules are chosen to fill series, and some have never been made.", "series": ["β-Hydride elimination from NEtMe in MCl2(NEtMe), in the gas", "β-Hydride elimination from X in InCl2X, in the gas", "β-Hydride elimination from NEtMe in In(NEtMe)Z2, in the gas"], "method": {"program": "The DFT code, in Gaussian basis sets, with all electrons and scalar relativity (X2C).", "structures": "Shapes, conformers and spins were searched with the learned potential OrbMol-v2. The lowest few of each spin were then relaxed in PBE0-D3(BJ), which also gave the harmonic vibrations. That used x2c-TZVPPall on C and H, and the energies' basis on other atoms.", "energies": "Single points on those structures, each with a search for lower electronic states, in x2c-TZVPPall (quadruple zeta from K on) with added diffuse functions, and with no counterpoise correction. Open shells are unrestricted, and so is a singlet where that lowers it. Each species has the spin that is lowest in ωB97M-V, which is the main method. ωB97M(2) is a double hybrid.", "CCSD(T)": "On restricted Hartree–Fock orbitals, in x2c-TZVPPall, plus MP2's change on going to x2c-QZVPPall with added diffuse functions. Hf to Hg instead have cc-pwCVTZ-PP and cc-pwCVQZ-PP, with core potentials. The valence is correlated, with any shells just under it, and the rest is frozen. It isn't extrapolated to a complete basis.", "thermal_terms": "An ideal gas at 1 bar, of rigid rotors with PBE0-D3(BJ)'s unscaled harmonic vibrations. The entropy of modes under about 100 cm⁻¹ is damped by Grimme's formula. Only one conformer counts, so entropies and free energies of floppy molecules are rough. All the methods share these terms, and the spin–orbit shift.", "charges_and_bond_orders": "Intrinsic charges and spin populations come from the DFT code's own form of intrinsic atomic orbitals, and bond orders are Wiberg–Mayer indices in similar orbitals.", "spin_orbit_coupling": "Its shift is that of self-consistent two-component PBE0, in a triple-zeta basis with spin–orbit core potentials on heavy atoms. A light degenerate radical has its first-order lowering instead, and a free F, Cl or Br atom has its hydride's shift plus that lowering (an atom's from the DFT code's built-in PBE atom)."}, "check_against_measurements": "This kind of step is unchecked, as the check had no such case. On 16 measured enthalpies of reductive elimination (of H2, CH4, SiH4 or a halogen, mostly from groups 13 and 14), ωB97M-V is off by a mean of 11 kJ/mol (3.7%), and passes the marks that were set beforehand.", "check_of_the_search": "Of 139 random reactions that were searched again, with 2.5 times the effort and other random starts, 0 of 263 species and 2 of 32 saddles came out over 4 kJ/mol lower. The largest fall in a barrier was 41 kJ/mol (13%). The reaction enthalpies moved by a mean of 0.1 kJ/mol (0.04%). That leaves out 1 whose repeat hadn't ended.", "products_less_reactants": {"enthalpy_at_298_K_kJ_per_mol": {"ωB97M-V": 74.4, "PBE0-D3(BJ)": 82.2, "r²SCAN-D4": 76.8, "ωB97M(2)": 81.1, "CCSD(T)": 79.9}, "agreement": "The 5 values agree on its sign. They span 8 kJ/mol, or 10% of ωB97M-V's.", "its_parts_kJ_per_mol": {"ωB97M-V electronic energy": 94.2, "spin–orbit shift": -0.1, "PBE0-D3(BJ) zero-point energy": -20.0, "heating to 298 K": 0.3}, "PBE0-D3(BJ)_entropy_at_298_K_J_per_mol_K": 168, "ωB97M-V_Gibbs_energy_at_1_bar_kJ_per_mol": {"298 K": 24, "500 K": -13, "700 K": -51}, "D3(BJ)_dispersion's_part_of_PBE0's_value_kJ_per_mol": 14.6}, "barrier": {"path": "One step, in the reactant's spin, in which a hydrogen moves from the ligand's β carbon to the centre, through a four-membered ring. No other mechanism was searched, and one may be faster.", "search": "It's the lowest found in 16 tries with the learned potential OrbMol-v2, refined in PBE0-D3(BJ). Only the potential's own saddle, which lies close by, was followed downhill to both sides.", "check_against_measurements": "This reaction counts as unchecked, as the check had too few cases like it. A check on 9 measured activation energies (of β-hydride elimination from alkyls of B, Al and Ga, and of the decay of SiH4, Si2H6 and GeH4) missed its marks, as only 5 gave a saddle in PBE0. With ωB97M-V added for such saddles, 9 of the same cases give one, and ωB97M-V is off by a mean of 10 kJ/mol (6.3%), and most on Si2H6, whose saddle lies under its products. Its changes between like molecules are 83% off, and too few are clear for a verdict.", "from_the_separate_reactants_to_the_saddle_without_tunnelling": {"enthalpy_at_298_K_kJ_per_mol": {"ωB97M-V": 146.2, "PBE0-D3(BJ)": 144.2, "r²SCAN-D4": 133.8, "ωB97M(2)": 148.3, "CCSD(T)": 148.3}, "agreement": "The 5 values agree on its sign. They span 15 kJ/mol, or 10% of ωB97M-V's.", "its_parts_kJ_per_mol": {"ωB97M-V electronic energy": 163.7, "spin–orbit shift": 0.1, "PBE0-D3(BJ) zero-point energy": -15.9, "heating to 298 K": -1.5}, "PBE0-D3(BJ)_entropy_at_298_K_J_per_mol_K": -8, "ωB97M-V_Gibbs_energy_at_1_bar_kJ_per_mol": {"298 K": 149, "500 K": 149, "700 K": 149}, "D3(BJ)_dispersion's_part_of_PBE0's_value_kJ_per_mol": -1.3}, "saddle_in_PBE0-D3(BJ)": {"imaginary_wavenumber_cm⁻¹": 892, "breaking": [{"bond": "C–H", "length_Å": 1.604, "order": 0.36}, {"bond": "In–N", "length_Å": 2.179, "order": 0.49}], "forming": [{"bond": "In–H", "length_Å": 1.909, "order": 0.42}], "moving_hydrogen's_intrinsic_charge_e": -0.15, "centre's_intrinsic_charge_e": 0.97, "atoms_Å": "In 0.000 0.000 0.000; Cl 1.330 -0.811 1.707; Cl -1.905 1.269 0.348; C -0.769 0.169 -3.090; C 0.467 -0.318 -2.401; N 1.224 0.564 -1.712; C 2.621 0.190 -1.568; H -0.444 0.662 -4.012; H -1.307 0.905 -2.492; H -1.434 -0.654 -3.346; H -0.254 -1.309 -1.366; H 0.975 -1.143 -2.912; H 3.154 0.984 -1.048; H 3.086 0.057 -2.550; H 2.768 -0.737 -0.994"}}, "rates": {"method": "Transition-state theory for this one path, with no tunnelling or recrossing. It's capped where the step or its reverse would outrun the collisions of hard spheres 5 Å across. It's the forward rate alone, in the high-pressure limit, so a small molecule at a reactor's pressure can be far slower, and a surface far faster. The rates aren't checked against measurements, and an error of 10 kJ/mol changes one 8-fold at 300 °C. The methods share their entropies, whose error can be tenfold too, and isn't in the spread.", "200 °C": {"log10_of_the_rate_per_s": {"ωB97M-V": -3.5, "PBE0-D3(BJ)": -3.2, "r²SCAN-D4": -2.1, "ωB97M(2)": -3.7, "CCSD(T)": -3.7}, "spread_across_methods_in_powers_of_ten": 1.6, "in_ωB97M-V": {"set_by": "the saddle", "ΔH_kJ_per_mol": 146, "log10_of_the_prefactor_of_exp(−ΔH/RT)_per_s": 12.7}}, "300 °C": {"log10_of_the_rate_per_s": {"ωB97M-V": -0.5, "PBE0-D3(BJ)": -0.3, "r²SCAN-D4": 0.6, "ωB97M(2)": -0.7, "CCSD(T)": -0.7}, "spread_across_methods_in_powers_of_ten": 1.3, "in_ωB97M-V": {"set_by": "the saddle", "ΔH_kJ_per_mol": 146, "log10_of_the_prefactor_of_exp(−ΔH/RT)_per_s": 12.8}}, "400 °C": {"log10_of_the_rate_per_s": {"ωB97M-V": 1.6, "PBE0-D3(BJ)": 1.8, "r²SCAN-D4": 2.6, "ωB97M(2)": 1.4, "CCSD(T)": 1.4}, "spread_across_methods_in_powers_of_ten": 1.1, "in_ωB97M-V": {"set_by": "the saddle", "ΔH_kJ_per_mol": 146, "log10_of_the_prefactor_of_exp(−ΔH/RT)_per_s": 12.9}}}, "species": [{"species": "InCl2(NEtMe)", "name": "dichloro(ethylmethylamido)indium", "formula": "C3H8Cl2InN", "spin": "singlet", "starts_relaxed": {"by the learned potential": 32, "by DFT, until clearly higher": 2}, "in_PBE0-D3(BJ)": {"bonds_to_the_centre": [{"ligand": "Cl", "count": 1, "distances_Å": {"In–Cl": 2.322}, "bond_order": 0.88, "relaxed_force_constant_N_per_m": 207, "ligand's_intrinsic_charge_e": -0.38}, {"ligand": "Cl", "count": 1, "distances_Å": {"In–Cl": 2.307}, "bond_order": 0.9, "relaxed_force_constant_N_per_m": 218, "ligand's_intrinsic_charge_e": -0.36}, {"ligand": "NEtMe", "count": 1, "distances_Å": {"In–N": 1.989}, "bond_order": 0.95, "relaxed_force_constant_N_per_m": 325, "ligand's_intrinsic_charge_e": -0.26}], "angles_degrees": {"Cl–In–Cl": [115], "Cl–In–N": [114, 131]}, "centre's_charge_e": {"intrinsic": 1.0, "Bader": 1.61}, "dipole_moment_D": 3.49, "highest_filled_level_eV": -6.68, "orbital_gap_eV": 4.73, "zero_point_energy_kJ_per_mol": 294.2, "entropy_at_298_K_J_per_mol_K": 438, "strongest_harmonic_infrared_bands_[cm⁻¹,km/mol]": [[374, 72], [1203, 63], [1272, 56], [2968, 71], [2985, 165]], "atoms_Å": "In 0.000 0.000 0.000; Cl 1.329 0.355 1.871; Cl -2.170 0.756 0.207; C -1.104 -0.856 -2.916; C 0.348 -1.248 -2.786; N 0.927 -0.905 -1.510; C 2.316 -1.281 -1.383; H -1.239 0.223 -2.808; H -1.722 -1.353 -2.164; H -1.490 -1.138 -3.896; H 0.449 -2.332 -2.948; H 0.929 -0.766 -3.587; H 2.712 -1.004 -0.405; H 2.932 -0.787 -2.146; H 2.447 -2.364 -1.503"}}, {"species": "InHCl2", "name": "dichlorohydridoindium", "formula": "HCl2In", "spin": "singlet", "starts_relaxed": {"by the learned potential": 16, "by DFT, until clearly higher": 3}, "in_PBE0-D3(BJ)": {"bonds_to_the_centre": [{"ligand": "H", "count": 1, "distances_Å": {"In–H": 1.695}, "bond_order": 0.89, "relaxed_force_constant_N_per_m": 211, "ligand's_intrinsic_charge_e": -0.16}, {"ligand": "Cl", "count": 2, "distances_Å": {"In–Cl": 2.314}, "bond_order": 0.92, "relaxed_force_constant_N_per_m": 215, "ligand's_intrinsic_charge_e": -0.38}], "angles_degrees": {"Cl–In–Cl": [112], "Cl–In–H": [124]}, "centre's_charge_e": {"intrinsic": 0.91, "Bader": 1.44}, "dipole_moment_D": 2.55, "highest_filled_level_eV": -8.94, "orbital_gap_eV": 6.95, "zero_point_energy_kJ_per_mol": 21.4, "entropy_at_298_K_J_per_mol_K": 312, "strongest_harmonic_infrared_bands_[cm⁻¹,km/mol]": [[360, 161], [378, 42], [465, 40], [1901, 87]], "atoms_Å": "In 0.000 0.000 0.000; H -1.133 -0.720 -1.036; Cl 2.252 -0.532 0.026; Cl -0.516 1.632 1.557"}}, {"species": "MeN=CHMe", "name": "N-methylethanimine", "formula": "C3H7N", "smiles": "CC=NC", "spin": "singlet"}], "run_times": ["search over shapes, conformers and spins, with the learned potential OrbMol-v2, 3 runs (4 to 15 atoms): 15 to 74 s each on 4 vCPUs (AMD EPYC).", "PBE0-D3(BJ) relaxations and vibrations, in the DFT code (15 atoms): 243 s on 8 vCPUs (AMD EPYC).", "single points in four functionals, with PBE0's charges and bond orders, in the DFT code, 2 runs (15 atoms): 105 to 111 s each on 8 vCPUs (AMD EPYC).", "PBE0-D3(BJ) relaxations and vibrations, in the DFT code, 2 runs (4 to 11 atoms): 15 to 104 s each on 4 vCPUs (AMD EPYC).", "single points in four functionals, with PBE0's charges and bond orders, in the DFT code, 2 runs (4 to 11 atoms): 34 to 60 s each on 4 vCPUs (AMD EPYC).", "PBE0 single points without and with spin–orbit coupling, in the DFT code, 4 runs (4 to 15 atoms): 4 to 23 s each on 4 vCPUs (AMD EPYC).", "CCSD(T) in a triple-zeta basis, and MP2 in a quadruple-zeta one, in the DFT code, 2 runs (15 atoms): 228 to 292 s each on 16 vCPUs (AMD EPYC).", "CCSD(T) in a triple-zeta basis, and MP2 in a quadruple-zeta one, in the DFT code, 2 runs (4 to 11 atoms): 12 to 13 s each on 8 vCPUs (AMD EPYC).", "search for the saddle point, with the learned potential OrbMol-v2 (15 atoms): 153 s on 4 vCPUs (AMD EPYC).", "PBE0-D3(BJ) saddle search and vibrations, in the DFT code (15 atoms): 119 s on 8 vCPUs (AMD EPYC)."]}